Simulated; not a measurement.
{"series": "XPS lines: A vacancy of O at the interface, for amorphous Al₂O₃ between electrodes, by the electrode", "what_changes": "the electrode. The atom with the hole differs too, as each member says", "about": "These values are gathered from the members' own records, and the series may have further members that aren't given here. A pair of members is compared in the methods that have both. The methods disagree on it if two put it in opposite orders, each by more than any stated margin, and it's otherwise too close to tell if one is within that margin. Signs are counted likewise. A percentage is null where the mean size is within the margin. Agreement between methods doesn't show that they're right.", "quantities": [{"quantity": "the change that the defect makes in an atom's Al 2p binding energy, in eV", "methods_and_checks": ["XPS binding energies by ΔSCF in VASP 6.6.1, with plane waves to 420 eV and PAW potentials, in the meta-GGA r²SCAN, the meta-GGA LAK and the GGA PBEsol, each self-consistent. A binding energy is the total energy with one core electron taken from one atom, less the ground state's, with the atoms held. The valence electrons relax about the hole. The hole is spherical and has no spin, and the other core electrons are frozen, so there are no multiplets, spin–orbit splittings, satellites or widths. The structures were relaxed beforehand in our DFT code's r²SCAN. The runs have the one k-point (¼, ¼, 0), 0.2 eV of Gaussian smearing and no spin. The electron goes to the Fermi level, so the cell stays neutral. The hole's periodic images are removed by this study's own model of a Gaussian charge between grounded plates, with the oxide's calculated optical permittivity. The metal's electrons screen the hole, partly on its own atom, whose gain is counted in the bands within about 1 eV of the Fermi level. Holes are made only in the metal and within about 5.5 Å of it, since in so small a cell a further one and its images can pull the oxide's conduction band down to the Fermi level. The defect has the lowest form that a search found near its site, from starts that were built by rule or proposed by learned potentials. It's named as it was built, and its bonds show what it became. Only a few of the added and near atoms have a hole. Most near ones were picked for a bond to an added atom or for the largest change of their potential in our DFT code, so they aren't typical. The Fermi level sets its charge. Its own images are removed by that model too, with the static permittivity and a charge that is fitted to the far atoms' levels. Each binding energy is calculated as a difference from the same line in a gas, and put on an absolute scale by the measured Al 2p at 79.33 eV in Al(C₅H₇O₂)₃ (as given in Schaaf, Lawrence Berkeley Laboratory preprint LBL-4176, 1975, on an old scale that is probably about 0.2 eV low). A shift uses no measured value. Against measurements, this study's HSE06 values (r²SCAN's at metals) were off on average by 0.32 eV (28.4%) in 55 shifts of atoms at interfaces or defects (with the right sign in 50 of the 51 of 0.3 eV or more), 0.33 eV (12.1%) in 16 shifts between layers (with the right sign in 16 of the 16 of 0.3 eV or more) and 0.42 eV (42% of a typical shift of 1 eV) in 38 lines counted from another element's or from a metal's Fermi level. Our marks are 25% with nine right signs in ten for each of the first two groups, and 0.5 eV for the third. By those, the first misses. Without GeO₂'s values, whose miss led us to change Ge's PAW file, the first group was 0.29 eV (26.6%) off, and the first misses. 49 more measured values have no calculated one. A measured peak's assignment to a bonding is itself often inferred, and some were measured on another shell, as Ga's and Ge's 3d. As a test of the frozen core, HSE06's shifts between gas molecules were set against all-electron ΔSCF in PySCF: Al 2p was, on average over 2 shifts, 0.15 eV (12%) off. Each value is one atom's, in one small model, and atoms of one bonding differ by a few tenths of an eV in a glass. The core is frozen but for the hole."], "members": [{"member": "Mo(110) with 6.2 more O per nm²: a vacancy of O (built at O150), 1.2 Å outside the electrode's outer plane at interface 1: Al113, 2.2 Å from the defect's centre, with bonds to four O and one Mo", "r²SCAN": -0.33, "LAK": -0.34, "PBEsol": -0.29}, {"member": "Mo(110) with 6.2 more O per nm²: a vacancy of O (built at O254), 1.2 Å outside the electrode's outer plane at interface 2: Al198, 1.6 Å from the defect's centre, with bonds to four O and two Mo", "r²SCAN": -0.75, "LAK": -0.82, "PBEsol": -0.61}, {"member": "TaN(001) with 4.8 more O per nm²: a vacancy of O (built at O190), 2.0 Å into the amorphous Al₂O₃ from the electrode's outer plane at interface 1: Al217, 2.0 Å from the defect's centre, with bonds to four O", "note": "With the defect, 13 bonds beyond the defect's own atoms have formed or broken, so the changes include a rearrangement of the stack.", "r²SCAN": -0.15, "LAK": -0.18, "PBEsol": -0.16}, {"member": "TaN(001) with 4.8 more O per nm²: a vacancy of O (built at O231), 2.0 Å into the amorphous Al₂O₃ from the electrode's outer plane at interface 2: Al187, 1.6 Å from the defect's centre, with bonds to four O", "r²SCAN": -1.23, "LAK": -1.3, "PBEsol": -1.09}, {"member": "TiN(001) with 5.2 more O per nm²: a vacancy of O (built at O302), 1.9 Å into the amorphous Al₂O₃ from the electrode's outer plane at interface 1: Al277, 2.8 Å from the defect's centre, with bonds to four O", "r²SCAN": 0.63, "LAK": 0.66, "PBEsol": 0.56}, {"member": "TiN(001) with 5.2 more O per nm²: a vacancy of O (built at O311), 2.1 Å into the amorphous Al₂O₃ from the electrode's outer plane at interface 2: Al291, 2.1 Å from the defect's centre, with bonds to four O", "r²SCAN": 0.97, "LAK": 0.95, "PBEsol": 0.88}, {"member": "TiN(001): a vacancy of O (built at O237), 2.2 Å into the amorphous Al₂O₃ from the electrode's outer plane at interface 1: Al170, 1.6 Å from the defect's centre, with bonds to three O", "r²SCAN": -1.17, "LAK": -1.14, "PBEsol": -0.96}, {"member": "W(110) with 6.2 more O per nm²: a vacancy of O (built at O259), 1.4 Å outside the electrode's outer plane at interface 2: Al213, 2.0 Å from the defect's centre, with bonds to four O and one W", "r²SCAN": -0.63, "LAK": -0.69, "PBEsol": -0.54}], "agreement": {"margin": 0.1, "all methods": {"on_each_member's_sign": {"agree": 8, "disagree": 0}, "on_each_pair's_order": {"agree": 26, "disagree": 0, "too_close_to_tell": 2}}, "LAK against r²SCAN": {"on_each_member's_sign": {"agree": 8, "disagree": 0}, "on_each_pair's_order": {"agree": 27, "disagree": 0, "too_close_to_tell": 1}, "mean_difference": -0.025, "mean_absolute_difference_as_percent_of_the_mean_size": 5.5, "mean_absolute_difference_in_changes_between_members_as_percent_of_their_mean_size": 5.1}, "PBEsol against r²SCAN": {"on_each_member's_sign": {"agree": 8, "disagree": 0}, "on_each_pair's_order": {"agree": 26, "disagree": 0, "too_close_to_tell": 2}, "mean_difference": 0.0562, "mean_absolute_difference_as_percent_of_the_mean_size": 13.5, "mean_absolute_difference_in_changes_between_members_as_percent_of_their_mean_size": 13.8}}}, {"quantity": "the change that the defect makes in an atom's Mo 3d binding energy, in eV", "methods_and_checks": ["XPS binding energies by ΔSCF in VASP 6.6.1, with plane waves to 420 eV and PAW potentials, in the meta-GGA r²SCAN, the meta-GGA LAK and the GGA PBEsol, each self-consistent. A binding energy is the total energy with one core electron taken from one atom, less the ground state's, with the atoms held. The valence electrons relax about the hole. The hole is spherical and has no spin, and the other core electrons are frozen, so there are no multiplets, spin–orbit splittings, satellites or widths. The structures were relaxed beforehand in our DFT code's r²SCAN. The runs have the one k-point (¼, ¼, 0), 0.2 eV of Gaussian smearing and no spin. The electron goes to the Fermi level, so the cell stays neutral. The hole's periodic images are removed by this study's own model of a Gaussian charge between grounded plates, with the oxide's calculated optical permittivity. The metal's electrons screen the hole, partly on its own atom, whose gain is counted in the bands within about 1 eV of the Fermi level. Holes are made only in the metal and within about 5.5 Å of it, since in so small a cell a further one and its images can pull the oxide's conduction band down to the Fermi level. The defect has the lowest form that a search found near its site, from starts that were built by rule or proposed by learned potentials. It's named as it was built, and its bonds show what it became. Only a few of the added and near atoms have a hole. Most near ones were picked for a bond to an added atom or for the largest change of their potential in our DFT code, so they aren't typical. The Fermi level sets its charge. Its own images are removed by that model too, with the static permittivity and a charge that is fitted to the far atoms' levels. Each binding energy is calculated as a difference from the same line in a gas, and put on an absolute scale by the measured Mo 3d₅/₂ at 233.9 eV in Mo(C₅H₅)₂H₂ (as given in Wiebelhaus, Inorg. Chem.). A shift uses no measured value. Against measurements, this study's HSE06 values (r²SCAN's at metals) were off on average by 0.32 eV (28.4%) in 55 shifts of atoms at interfaces or defects (with the right sign in 50 of the 51 of 0.3 eV or more), 0.33 eV (12.1%) in 16 shifts between layers (with the right sign in 16 of the 16 of 0.3 eV or more) and 0.42 eV (42% of a typical shift of 1 eV) in 38 lines counted from another element's or from a metal's Fermi level. Our marks are 25% with nine right signs in ten for each of the first two groups, and 0.5 eV for the third. By those, the first misses. Without GeO₂'s values, whose miss led us to change Ge's PAW file, the first group was 0.29 eV (26.6%) off, and the first misses. 49 more measured values have no calculated one. A measured peak's assignment to a bonding is itself often inferred, and some were measured on another shell, as Ga's and Ge's 3d. As a test of the frozen core, HSE06's shifts between gas molecules were set against all-electron ΔSCF in PySCF: Mo 3d was, in one shift, 0.33 eV (7%) too large. Each value is one atom's, in one small model, and atoms of one bonding differ by a few tenths of an eV in a glass. The core is frozen but for the hole."], "members": [{"member": "Mo(110) with 6.2 more O per nm²: a vacancy of O (built at O150), 1.2 Å outside the electrode's outer plane at interface 1: Mo75, 2.5 Å from the defect's centre, with bonds to eight Mo and one O", "r²SCAN": -0.29, "LAK": -0.28, "PBEsol": -0.28}, {"member": "Mo(110) with 6.2 more O per nm²: a vacancy of O (built at O254), 1.2 Å outside the electrode's outer plane at interface 2: Mo8, 2.0 Å from the defect's centre, with bonds to eight Mo, one Al and one O", "r²SCAN": -0.29, "LAK": -0.27, "PBEsol": -0.29}], "agreement": {"margin": 0.1, "all methods": {"on_each_member's_sign": {"agree": 2, "disagree": 0}, "on_each_pair's_order": {"agree": 0, "disagree": 0, "too_close_to_tell": 1}}, "LAK against r²SCAN": {"on_each_member's_sign": {"agree": 2, "disagree": 0}, "on_each_pair's_order": {"agree": 0, "disagree": 0, "too_close_to_tell": 1}, "mean_difference": 0.015, "mean_absolute_difference_as_percent_of_the_mean_size": 5.2, "mean_absolute_difference_in_changes_between_members_as_percent_of_their_mean_size": null}, "PBEsol against r²SCAN": {"on_each_member's_sign": {"agree": 2, "disagree": 0}, "on_each_pair's_order": {"agree": 0, "disagree": 0, "too_close_to_tell": 1}, "mean_difference": 0.005, "mean_absolute_difference_as_percent_of_the_mean_size": 1.7, "mean_absolute_difference_in_changes_between_members_as_percent_of_their_mean_size": null}}}, {"quantity": "the change that the defect makes in an atom's O 1s binding energy, in eV", "methods_and_checks": ["XPS binding energies by ΔSCF in VASP 6.6.1, with plane waves to 420 eV and PAW potentials, in the meta-GGA r²SCAN, the meta-GGA LAK and the GGA PBEsol, each self-consistent. A binding energy is the total energy with one core electron taken from one atom, less the ground state's, with the atoms held. The valence electrons relax about the hole. The hole is spherical and has no spin, and the other core electrons are frozen, so there are no multiplets, spin–orbit splittings, satellites or widths. The structures were relaxed beforehand in our DFT code's r²SCAN. The runs have the one k-point (¼, ¼, 0), 0.2 eV of Gaussian smearing and no spin. The electron goes to the Fermi level, so the cell stays neutral. The hole's periodic images are removed by this study's own model of a Gaussian charge between grounded plates, with the oxide's calculated optical permittivity. The metal's electrons screen the hole, partly on its own atom, whose gain is counted in the bands within about 1 eV of the Fermi level. Holes are made only in the metal and within about 5.5 Å of it, since in so small a cell a further one and its images can pull the oxide's conduction band down to the Fermi level. The defect has the lowest form that a search found near its site, from starts that were built by rule or proposed by learned potentials. It's named as it was built, and its bonds show what it became. Only a few of the added and near atoms have a hole. Most near ones were picked for a bond to an added atom or for the largest change of their potential in our DFT code, so they aren't typical. The Fermi level sets its charge. Its own images are removed by that model too, with the static permittivity and a charge that is fitted to the far atoms' levels. Each binding energy is calculated as a difference from the same line in a gas, and put on an absolute scale by the measured O 1s at 539.9 eV in H₂O (as given in Huang, J. Chem. Theory Comput., 20, 7990, 2024). A shift uses no measured value. Against measurements, this study's HSE06 values (r²SCAN's at metals) were off on average by 0.32 eV (28.4%) in 55 shifts of atoms at interfaces or defects (with the right sign in 50 of the 51 of 0.3 eV or more), 0.33 eV (12.1%) in 16 shifts between layers (with the right sign in 16 of the 16 of 0.3 eV or more) and 0.42 eV (42% of a typical shift of 1 eV) in 38 lines counted from another element's or from a metal's Fermi level. Our marks are 25% with nine right signs in ten for each of the first two groups, and 0.5 eV for the third. By those, the first misses. Without GeO₂'s values, whose miss led us to change Ge's PAW file, the first group was 0.29 eV (26.6%) off, and the first misses. 49 more measured values have no calculated one. A measured peak's assignment to a bonding is itself often inferred, and some were measured on another shell, as Ga's and Ge's 3d. Of the shifts in the first two groups, O's 12 were 0.50 eV (32.1%) off. As a test of the frozen core, HSE06's shifts between gas molecules were set against all-electron ΔSCF in PySCF: O 1s was, on average over 15 shifts, 0.02 eV (1%) off. Each value is one atom's, in one small model, and atoms of one bonding differ by a few tenths of an eV in a glass. The core is frozen but for the hole."], "members": [{"member": "Mo(110) with 6.2 more O per nm²: a vacancy of O (built at O150), 1.2 Å outside the electrode's outer plane at interface 1: O227, 2.4 Å from the defect's centre, with bonds to three Al", "r²SCAN": -0.06, "LAK": -0.06, "PBEsol": -0.07}, {"member": "Mo(110) with 6.2 more O per nm²: a vacancy of O (built at O254), 1.2 Å outside the electrode's outer plane at interface 2: O114, 2.7 Å from the defect's centre, with bonds to three Al", "r²SCAN": 0.02, "LAK": 0.01, "PBEsol": 0.03}, {"member": "Mo(110) with 6.2 more O per nm²: a vacancy of O (built at O254), 1.2 Å outside the electrode's outer plane at interface 2: O156, 2.7 Å from the defect's centre, with bonds to three Al and two Mo", "r²SCAN": 0.03, "LAK": -0.05, "PBEsol": 0.09}, {"member": "TaN(001) with 4.8 more O per nm²: a vacancy of O (built at O190), 2.0 Å into the amorphous Al₂O₃ from the electrode's outer plane at interface 1: O158, 5.2 Å from the defect's centre, with bonds to three Al", "note": "With the defect, 13 bonds beyond the defect's own atoms have formed or broken, so the changes include a rearrangement of the stack.", "r²SCAN": 0.05, "LAK": 0.08, "PBEsol": 0.04}, {"member": "TaN(001) with 4.8 more O per nm²: a vacancy of O (built at O190), 2.0 Å into the amorphous Al₂O₃ from the electrode's outer plane at interface 1: O254, 2.1 Å from the defect's centre, with bonds to three Al", "note": "With the defect, 13 bonds beyond the defect's own atoms have formed or broken, so the changes include a rearrangement of the stack.", "r²SCAN": 0.46, "LAK": 0.51, "PBEsol": 0.35}, {"member": "TaN(001) with 4.8 more O per nm²: a vacancy of O (built at O231), 2.0 Å into the amorphous Al₂O₃ from the electrode's outer plane at interface 2: O166, 3.4 Å from the defect's centre, with bonds to one Al and one Ta", "r²SCAN": 0.49, "LAK": 0.48, "PBEsol": 0.44}, {"member": "TiN(001) with 5.2 more O per nm²: a vacancy of O (built at O302), 1.9 Å into the amorphous Al₂O₃ from the electrode's outer plane at interface 1: O178, 4.6 Å from the defect's centre, with bonds to four Al", "r²SCAN": 1.15, "LAK": 1.13, "PBEsol": 1.1}, {"member": "TiN(001) with 5.2 more O per nm²: a vacancy of O (built at O302), 1.9 Å into the amorphous Al₂O₃ from the electrode's outer plane at interface 1: O233, 2.5 Å from the defect's centre, with bonds to two Al and one Ti", "r²SCAN": 0.53, "LAK": 0.56, "PBEsol": 0.47}, {"member": "TiN(001) with 5.2 more O per nm²: a vacancy of O (built at O311), 2.1 Å into the amorphous Al₂O₃ from the electrode's outer plane at interface 2: O167, 2.9 Å from the defect's centre, with bonds to four Al", "r²SCAN": 1.14, "LAK": 1.12, "PBEsol": 1.02}, {"member": "TiN(001): a vacancy of O (built at O237), 2.2 Å into the amorphous Al₂O₃ from the electrode's outer plane at interface 1: O150, 2.4 Å from the defect's centre, with bonds to three Al", "r²SCAN": -0.11, "LAK": -0.13, "PBEsol": -0.07}, {"member": "W(110) with 6.2 more O per nm²: a vacancy of O (built at O259), 1.4 Å outside the electrode's outer plane at interface 2: O155, 2.5 Å from the defect's centre, with bonds to three Al", "r²SCAN": -0.21, "LAK": -0.21, "PBEsol": -0.21}, {"member": "W(110) with 6.2 more O per nm²: a vacancy of O (built at O259), 1.4 Å outside the electrode's outer plane at interface 2: O232, 3.3 Å from the defect's centre, with bonds to three W and one Al", "r²SCAN": 0.08, "LAK": 0.08, "PBEsol": 0.07}], "agreement": {"margin": 0.1, "all methods": {"on_each_member's_sign": {"agree": 6, "disagree": 0, "too_close_to_tell": 6}, "on_each_pair's_order": {"agree": 50, "disagree": 0, "too_close_to_tell": 16}}, "LAK against r²SCAN": {"on_each_member's_sign": {"agree": 7, "disagree": 0, "too_close_to_tell": 5}, "on_each_pair's_order": {"agree": 51, "disagree": 0, "too_close_to_tell": 15}, "mean_difference": -0.00417, "mean_absolute_difference_as_percent_of_the_mean_size": 6.2, "mean_absolute_difference_in_changes_between_members_as_percent_of_their_mean_size": 7.0}, "PBEsol against r²SCAN": {"on_each_member's_sign": {"agree": 6, "disagree": 0, "too_close_to_tell": 6}, "on_each_pair's_order": {"agree": 51, "disagree": 0, "too_close_to_tell": 15}, "mean_difference": -0.0258, "mean_absolute_difference_as_percent_of_the_mean_size": 12.2, "mean_absolute_difference_in_changes_between_members_as_percent_of_their_mean_size": 12.3}}}, {"quantity": "the change that the defect makes in an atom's Ta 4f binding energy, in eV", "methods_and_checks": ["XPS binding energies by ΔSCF in VASP 6.6.1, with plane waves to 420 eV and PAW potentials, in the meta-GGA r²SCAN, the meta-GGA LAK and the GGA PBEsol, each self-consistent. A binding energy is the total energy with one core electron taken from one atom, less the ground state's, with the atoms held. The valence electrons relax about the hole. The hole is spherical and has no spin, and the other core electrons are frozen, so there are no multiplets, spin–orbit splittings, satellites or widths. The structures were relaxed beforehand in our DFT code's r²SCAN. The runs have the one k-point (¼, ¼, 0), 0.2 eV of Gaussian smearing and no spin. The electron goes to the Fermi level, so the cell stays neutral. The hole's periodic images are removed by this study's own model of a Gaussian charge between grounded plates, with the oxide's calculated optical permittivity. The metal's electrons screen the hole, partly on its own atom, whose gain is counted in the bands within about 1 eV of the Fermi level. Holes are made only in the metal and within about 5.5 Å of it, since in so small a cell a further one and its images can pull the oxide's conduction band down to the Fermi level. The defect has the lowest form that a search found near its site, from starts that were built by rule or proposed by learned potentials. It's named as it was built, and its bonds show what it became. Only a few of the added and near atoms have a hole. Most near ones were picked for a bond to an added atom or for the largest change of their potential in our DFT code, so they aren't typical. The Fermi level sets its charge. Its own images are removed by that model too, with the static permittivity and a charge that is fitted to the far atoms' levels. Each binding energy is calculated as a difference from the same line in a gas. A shift uses no measured value. Against measurements, this study's HSE06 values (r²SCAN's at metals) were off on average by 0.32 eV (28.4%) in 55 shifts of atoms at interfaces or defects (with the right sign in 50 of the 51 of 0.3 eV or more), 0.33 eV (12.1%) in 16 shifts between layers (with the right sign in 16 of the 16 of 0.3 eV or more) and 0.42 eV (42% of a typical shift of 1 eV) in 38 lines counted from another element's or from a metal's Fermi level. Our marks are 25% with nine right signs in ten for each of the first two groups, and 0.5 eV for the third. By those, the first misses. Without GeO₂'s values, whose miss led us to change Ge's PAW file, the first group was 0.29 eV (26.6%) off, and the first misses. 49 more measured values have no calculated one. A measured peak's assignment to a bonding is itself often inferred, and some were measured on another shell, as Ga's and Ge's 3d. As a test of the frozen core, HSE06's shifts between gas molecules were set against all-electron ΔSCF in PySCF: Ta 4f was, in one shift, 0.02 eV (1%) too small. Each value is one atom's, in one small model, and atoms of one bonding differ by a few tenths of an eV in a glass. The core is frozen but for the hole."], "members": [{"member": "TaN(001) with 4.8 more O per nm²: a vacancy of O (built at O190), 2.0 Å into the amorphous Al₂O₃ from the electrode's outer plane at interface 1: Ta128, 2.2 Å from the defect's centre, with bonds to five N", "note": "With the defect, 13 bonds beyond the defect's own atoms have formed or broken, so the changes include a rearrangement of the stack.", "r²SCAN": -0.28, "LAK": -0.3, "PBEsol": -0.25}, {"member": "TaN(001) with 4.8 more O per nm²: a vacancy of O (built at O231), 2.0 Å into the amorphous Al₂O₃ from the electrode's outer plane at interface 2: Ta13, 2.0 Å from the defect's centre, with bonds to five N", "r²SCAN": -0.73, "LAK": -0.73, "PBEsol": -0.65}], "agreement": {"margin": 0.1, "all methods": {"on_each_member's_sign": {"agree": 2, "disagree": 0}, "on_each_pair's_order": {"agree": 1, "disagree": 0}}, "LAK against r²SCAN": {"on_each_member's_sign": {"agree": 2, "disagree": 0}, "on_each_pair's_order": {"agree": 1, "disagree": 0}, "mean_difference": -0.01, "mean_absolute_difference_as_percent_of_the_mean_size": 2.0, "mean_absolute_difference_in_changes_between_members_as_percent_of_their_mean_size": 4.4}, "PBEsol against r²SCAN": {"on_each_member's_sign": {"agree": 2, "disagree": 0}, "on_each_pair's_order": {"agree": 1, "disagree": 0}, "mean_difference": 0.055, "mean_absolute_difference_as_percent_of_the_mean_size": 10.9, "mean_absolute_difference_in_changes_between_members_as_percent_of_their_mean_size": 11.1}}}, {"quantity": "the change that the defect makes in an atom's Ti 2p binding energy, in eV", "methods_and_checks": ["XPS binding energies by ΔSCF in VASP 6.6.1, with plane waves to 420 eV and PAW potentials, in the meta-GGA r²SCAN, the meta-GGA LAK and the GGA PBEsol, each self-consistent. A binding energy is the total energy with one core electron taken from one atom, less the ground state's, with the atoms held. The valence electrons relax about the hole. The hole is spherical and has no spin, and the other core electrons are frozen, so there are no multiplets, spin–orbit splittings, satellites or widths. The structures were relaxed beforehand in our DFT code's r²SCAN. The runs have the one k-point (¼, ¼, 0), 0.2 eV of Gaussian smearing and no spin. The electron goes to the Fermi level, so the cell stays neutral. The hole's periodic images are removed by this study's own model of a Gaussian charge between grounded plates, with the oxide's calculated optical permittivity. The metal's electrons screen the hole, partly on its own atom, whose gain is counted in the bands within about 1 eV of the Fermi level. Holes are made only in the metal and within about 5.5 Å of it, since in so small a cell a further one and its images can pull the oxide's conduction band down to the Fermi level. The defect has the lowest form that a search found near its site, from starts that were built by rule or proposed by learned potentials. It's named as it was built, and its bonds show what it became. Only a few of the added and near atoms have a hole. Most near ones were picked for a bond to an added atom or for the largest change of their potential in our DFT code, so they aren't typical. The Fermi level sets its charge. Its own images are removed by that model too, with the static permittivity and a charge that is fitted to the far atoms' levels. Each binding energy is calculated as a difference from the same line in a gas, and put on an absolute scale by the measured Ti 2p₃/₂ at 465.4 eV in TiCl₄ (as given in Kahk, Faraday Discuss., 236, 364, 2022). A shift uses no measured value. Against measurements, this study's HSE06 values (r²SCAN's at metals) were off on average by 0.32 eV (28.4%) in 55 shifts of atoms at interfaces or defects (with the right sign in 50 of the 51 of 0.3 eV or more), 0.33 eV (12.1%) in 16 shifts between layers (with the right sign in 16 of the 16 of 0.3 eV or more) and 0.42 eV (42% of a typical shift of 1 eV) in 38 lines counted from another element's or from a metal's Fermi level. Our marks are 25% with nine right signs in ten for each of the first two groups, and 0.5 eV for the third. By those, the first misses. Without GeO₂'s values, whose miss led us to change Ge's PAW file, the first group was 0.29 eV (26.6%) off, and the first misses. 49 more measured values have no calculated one. A measured peak's assignment to a bonding is itself often inferred, and some were measured on another shell, as Ga's and Ge's 3d. As a test of the frozen core, HSE06's shifts between gas molecules were set against all-electron ΔSCF in PySCF: Ti 2p was, in one shift, 0.29 eV (7%) too large. Each value is one atom's, in one small model, and atoms of one bonding differ by a few tenths of an eV in a glass. The core is frozen but for the hole."], "members": [{"member": "TiN(001) with 5.2 more O per nm²: a vacancy of O (built at O302), 1.9 Å into the amorphous Al₂O₃ from the electrode's outer plane at interface 1: Ti117, 2.2 Å from the defect's centre, with bonds to five N", "r²SCAN": -0.57, "LAK": -0.6, "PBEsol": -0.51}, {"member": "TiN(001) with 5.2 more O per nm²: a vacancy of O (built at O311), 2.1 Å into the amorphous Al₂O₃ from the electrode's outer plane at interface 2: Ti19, 2.3 Å from the defect's centre, with bonds to five N", "r²SCAN": -0.76, "LAK": -0.77, "PBEsol": -0.71}, {"member": "TiN(001): a vacancy of O (built at O237), 2.2 Å into the amorphous Al₂O₃ from the electrode's outer plane at interface 1: Ti123, 2.2 Å from the defect's centre, with bonds to five N", "r²SCAN": -0.06, "LAK": -0.04, "PBEsol": -0.07}], "agreement": {"margin": 0.1, "all methods": {"on_each_member's_sign": {"agree": 2, "disagree": 0, "too_close_to_tell": 1}, "on_each_pair's_order": {"agree": 3, "disagree": 0}}, "LAK against r²SCAN": {"on_each_member's_sign": {"agree": 2, "disagree": 0, "too_close_to_tell": 1}, "on_each_pair's_order": {"agree": 3, "disagree": 0}, "mean_difference": -0.00667, "mean_absolute_difference_as_percent_of_the_mean_size": 4.3, "mean_absolute_difference_in_changes_between_members_as_percent_of_their_mean_size": 7.1}, "PBEsol against r²SCAN": {"on_each_member's_sign": {"agree": 2, "disagree": 0, "too_close_to_tell": 1}, "on_each_pair's_order": {"agree": 3, "disagree": 0}, "mean_difference": 0.0333, "mean_absolute_difference_as_percent_of_the_mean_size": 8.6, "mean_absolute_difference_in_changes_between_members_as_percent_of_their_mean_size": 10.0}}}]}